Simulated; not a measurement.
{"formula": "Co2MnSn", "space_group": "Fm-3m", "property": "surface energy and work function", "of": {"face": "(1 1 0)", "termination": "Co2MnSn, with Co2MnSn at 2.10 Å beneath it as cut"}, "method": {"name": "r²SCAN on a slab", "program": "dft", "known_error": "In our r²SCAN tests on four faces of Fe and Ni, work functions were 0.25 to 1.0 eV too low, and Fe's mean surface energy matched measurement; other magnets' are untested."}, "notes": ["The slab was started in the crystal's magnetic order, and no other was tried at the face.", "The surface stress is rough: in our test on one face of a metal, it went from 0.8 to 1.9 N/m with the mesh and the thickness.", "The moments are sizes, for each element's outermost atoms, however deep those lie. Each is within a sphere whose radius is about 0.4 of its atom's shortest bond, so a change in that bond at the face changes the value by that alone.", "The cut breaks 16.0 Co–Co (2.98 Å), 16.0 Co–Mn (2.58 Å), 16.0 Co–Sn (2.58 Å) and 16.0 Mn–Sn (2.98 Å) bonds per nm², for the two new faces together.", "The slab is bare and stoichiometric. A learned potential (PET-OMat) chose its cut and starting positions, from which r²SCAN relaxed it. A reconstruction may have been missed, and no other thickness was tried.", "The values leave out spin–orbit coupling.", "The remaining notes are on the crystal's structure and ground state.", "A non-collinear magnetic order, of which none was calculated, may be lower.", "r²SCAN can give a metal moments that are too large, or that the real one lacks, and can choose the wrong order."], "structure": {"cell": {"a": 5.951}, "sites": [["Co", "8c", 0.25, 0.25, 0.25], ["Mn", "4a", 0, 0, 0], ["Sn", "4b", 0.5, 0.5, 0.5]], "relaxed_in": "r²SCAN", "starting_structure": "a measured one from the Crystallography Open Database", "slab": {"atoms": 20, "thickness_A": 10.5, "surface_cell": {"a": 4.21, "b": 5.95, "gamma": 90.0}}}, "values": {"surface_energy_J_per_m2": 1.75, "work_function_eV": 4.48, "tensile_surface_stress_averaged_over_directions_N_per_m": 0.7, "outer_atoms_move_out_from_slab_middle_A": {"Co": 0.04, "Mn": -0.11, "Sn": 0.12}, "moment_within_spheres_of_topmost_atoms_μB": {"Co": 1.61, "Mn": 3.62}, "their_moment_within_spheres_in_the_crystal_μB": {"Co": 1.06, "Mn": 3.4}}, "ground_state": {"method": "r²SCAN", "program": "dft", "energy_above_hull_meV_per_atom": 0, "magnetic_order": "ferromagnetic"}, "run_times": {"this_property": ["The learned potential PET-OMat, first guess at the structure, which DFT may not use (4 atoms): 10 s on 4 vCPUs (Intel Xeon).", "The learned potential PET-OMat, screening and relaxations of candidate slabs, 3 runs (at most 96 atoms): from 13 s (1 face) to 58 s (7 faces) on 16 vCPUs, summing to 1.7 min.", "r²SCAN relaxation in a fixed cell, 6 runs (spin-polarised, cell with vacuum): from 64 s (12 atoms, 81 k-points, 5 steps) to 17 min (32 atoms, 49 k-points, 6 steps) on 16 vCPUs, summing to 56 min.", "r²SCAN single point, 9 runs (spin-polarised): from 80 s (12 atoms, 169 k-points, cell with vacuum) to 9.2 min (32 atoms, 91 k-points, cell with vacuum) on 16 vCPUs, summing to 41 min.", "r²SCAN single point, 2 runs (4 atoms, spin-polarised): 2.6 min (3,211 k-points) and 5.8 min (4,030 k-points) on 4 vCPUs (AMD EPYC).", "Together these used 27 vCPU-hours.", "These runs were for 6 cuts of its faces together."]}}